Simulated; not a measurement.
{"formula": "Ca6ZrS8", "space_group": "Fm-3m", "property": "band gap under pressure", "method": {"name": "r²SCAN, from cells of slightly less and more volume with the shape and atoms relaxed, at 0 K", "program": "dft", "known_error": "In our tests of r²SCAN on nine mostly stiff crystals without moments, the gap's dE/d ln V was on average 1.0 eV from the measured one and its dE/dP 7 meV per GPa, though a soft crystal's error per GPa can be many times that."}, "notes": ["The remaining notes are on the crystal's structure and ground state.", "The gap in r²SCAN is typically 20 to 30% too narrow, by our tests."], "values": {"gap_slope_with_pressure_meV_per_GPa": -36.5, "gap_slope_with_log_volume_eV": 2.0, "least_direct_gap_slope_with_log_volume_eV": 2.0, "hydrostatic_bulk_modulus_GPa": 54.7}, "structure": {"cell": {"a": 11.311}, "sites": [["Ca", "24d", 0, 0.25, 0.25], ["Zr", "4a", 0, 0, 0], ["S", "8c", 0.25, 0.25, 0.25], ["S", "24e", 0.2299, 0, 0]], "relaxed_in": "r²SCAN", "starting_structure": "a calculated one, made by putting other elements into a structure from the Materials Project or the Crystallography Open Database and relaxing it with the learned potential PET-OMat"}, "ground_state": {"method": "r²SCAN", "program": "dft", "energy_above_hull_meV_per_atom": 0, "band_gap_eV": 2.47, "magnetic_order": "none"}, "notes_on_the_results": {"notes": ["With 2% less and more volume (steps of 0.02 in ln V), and the shape and atoms relaxed, the pressure changes by +1.14 and −1.05 GPa, which is a bulk modulus of 54.7 GPa.", "The r²SCAN gap changes by −41 meV when squeezed and by +39 meV when stretched, so dE/d ln V is 2.00 eV and dE/dP is −36.5 meV per GPa.", "The gap stays direct, so the least direct gap has nearly the same slope."]}, "run_times": {"this_property": ["r²SCAN relaxation in a fixed cell, 3 runs (15 atoms, 5×5×5 k-mesh): from 7 s (2 steps) to 10 s (3 steps) on 16 vCPUs (AMD EPYC), summing to 24 s.", "r²SCAN single point with band energies, 3 runs (15 atoms, 3×3×3 k-mesh, bands at 8 k-points): 7 to 9 s each on 4 vCPUs (AMD EPYC), summing to 24 s.", "Together these used 8.0 vCPU-minutes."]}}